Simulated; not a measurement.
{"formula": "YbPd", "space_group": "Pnma", "property": "plasma frequency and Fermi velocity", "method": {"name": "r²SCAN", "program": "The DFT code and BoltzTraP2 26.3.1", "known_error": "In our tests on 28 metals, its plasma frequencies missed the measured ones by 13% in the median and were mostly too high, most of all in the magnets Fe and FeSn, at 1.7 and 2.6 times the measured."}, "notes": ["BoltzTraP2 interpolated the bands from 175 irreducible k-points. The sums over the Fermi surface are at 300 K, without spin–orbit coupling. The plasma frequency is Drude's, unscreened. All electrons are taken to have one mean free path λ, which isn't calculated. Correlations that make electrons heavier are left out.", "These are the figures of the magnetic order that is given, and can change much with that order.", "The remaining notes are on the crystal's structure and ground state.", "r²SCAN binds trivalent Yb too weakly, by about 0.6 eV for each Yb atom beyond its usual error, and divalent YbCl₂ by 0.4, in our tests against measurement. It also puts Yb's filled 4f levels too high, which narrows the gap of a compound of divalent Yb or closes it."], "caution": "The crystal's structure or ground state is in some doubt; see the notes after the results.", "structure": {"cell": {"a": 7.146, "b": 4.365, "c": 5.658}, "sites": [["Yb", "4c", 0.1812, 0.25, 0.1382], ["Pd", "4c", 0.0392, 0.25, 0.6485]], "relaxed_in": "r²SCAN", "starting_structure": "a calculated one from the Materials Project"}, "values": {"plasma_frequency_eV": 1.65, "rms_fermi_velocity_1e5_m_per_s": 0.94, "resistivity_times_mean_free_path_1e-16_ohm_m2": 26.4, "lowest_plasma_frequency_eV": 1.49, "highest_plasma_frequency_eV": 1.78, "resistivity_times_mean_free_path_along_best_axis_1e-16_ohm_m2": 23.9, "resistivity_times_mean_free_path_along_worst_axis_1e-16_ohm_m2": 29.8}, "ground_state": {"method": "r²SCAN", "program": "dft", "energy_above_hull_meV_per_atom": 0, "magnetic_order": "antiferromagnetic", "kind_of_order_is_decided_in_this_method": false}, "notes_on_the_results": {"notes": ["The plasma frequency is 1.78 eV along c, 1.65 along a and 1.49 along b, with a root mean square of 1.65. On their own k-mesh, these sums have 2.58 states per eV and atom at the Fermi level.", "The resistivity times λ is 23.9 × 10⁻¹⁶ Ω m² along c, 26.1 along a and 29.8 along b, with a harmonic mean of 26.4.", "The remaining notes are on the crystal's structure and ground state.", "The magnetic order is undecided, since the lowest states are too close to rank with confidence. DFT often gives a metal weak moments that the real one lacks, so this one's may not be real.", "Spin–orbit coupling takes the ground state's density of states at the Fermi level from 2.11 to 4.19 per eV per atom. So large a change may come from a sharp peak, and is then unreliable.", "Spin–orbit coupling takes the ground state's largest spin moment from 0.31 to 0.19 μB."]}, "run_times": {"this_property": ["r²SCAN single point with band energies, 4 runs (16 atoms, 240 k-points, spin-polarised): from 52 s (bands at 75 k-points) to 1.7 min (bands at 160 k-points) on 16 vCPUs (AMD EPYC), summing to 5.4 min.", "BoltzTraP2, band interpolation and Boltzmann transport, 2 runs (16 atoms): 15 s (44 bands, 75 irreducible k-points) and 19 s (46 bands, 175 irreducible k-points) on 4 vCPUs (AMD EPYC).", "Together these used 89 vCPU-minutes."]}}